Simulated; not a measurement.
{"formula": "InSeS", "space_group": "P2_1/c", "property": "band gap", "method": {"name": "HSE06, without phonons or spin–orbit coupling, but for the values that name the coupling", "program": "dft", "known_error": "In our tests on 150 semiconductors to which it gave 1 to 4 eV, HSE06 missed the measured gap by 0.3 eV on average, and was up to about 1 eV too narrow in ionic ones."}, "notes": ["HSE06's band edges were sought on its k-mesh, at points where the ground state's bands lie at or near their edges, and where its own levels pointed to a narrower gap. So a place that symmetry doesn't fix is usually taken from those bands, and is only rough.", "Coordinates of k are in the reciprocal axes of the conventional cell."], "structure": {"cell": {"a": 5.402, "b": 8.576, "c": 6.69, "beta": 91.77}, "sites": [["In", "4e", 0.0271, 0.0781, 0.2452], ["Se", "4e", 0.3508, 0.5966, 0.5383], ["S", "4e", 0.1678, 0.1604, 0.5877]], "relaxed_in": "r²SCAN+rVV10", "starting_structure": "a calculated one from the Alexandria database"}, "values": {"band_gap_eV": 2.12, "gap_type": "indirect", "valence_top_at": "zone-boundary point k = (0.5, 0, 0)", "conduction_bottom_at": "near k = (0.19, 0.01, −0.05)", "least_direct_gap_eV": 2.41, "least_direct_gap_at": "near k = (0.22, 0, −0.08)", "band_gap_with_spin_orbit_eV": 2.09}, "ground_state": {"method": "r²SCAN+rVV10", "program": "dft", "energy_above_hull_meV_per_atom": 94, "band_gap_eV": 1.59, "magnetic_order": "none"}, "notes_on_the_results": {"notes": ["The gap with spin–orbit coupling is HSE06's, less the 0.03 eV that the coupling takes from the gap in r²SCAN on this structure."]}, "run_times": {"this_property": ["HSE06 single point with band energies (12 atoms, 45 k-points, bands at 9 k-points): 76 s on 16 vCPUs (Intel Xeon).", "r²SCAN single point, 2 runs (12 atoms): 12 s (36 k-points) and 23 s (120 k-points) on 4 vCPUs (AMD EPYC).", "r²SCAN single point with band energies (12 atoms, 36 k-points, bands at 100 k-points): 11 s on 16 vCPUs (AMD EPYC).", "r²SCAN single point with band energies, 2 runs (12 atoms, 36 k-points): 15 s (bands at 15 k-points) and 19 s (bands at 30 k-points) on 4 vCPUs (AMD EPYC).", "r²SCAN+SOC single point with band energies (12 atoms, 36 k-points, with a search for the band edges over many further k-points): 15 s on 16 vCPUs (AMD EPYC).", "Together these used 32 vCPU-minutes.", "Of these, the runs added for a study of the band edges with spin–orbit coupling (methods run: r²SCAN, r²SCAN+SOC) used 12 vCPU-minutes.", "A calculation may also rest on runs that weren't added for it."]}}